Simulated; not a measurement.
{"formula": "Ge4Te3Se", "space_group": "R3m", "property": "dielectric response", "method": {"name": "r²SCAN perturbation theory for the field, and r²SCAN+rVV10 finite displacements for the vibrations, at 0 K", "program": "dft", "known_error": "In our tests against measurements, in r²SCAN, electronic permittivities of main-group and closed-shell compounds were typically 4% too high (65 crystals), and static ones over 40 were from 6 to 130% too high, the largest worst (8, mostly measured at room temperature)."}, "notes": ["In our tests on crystals that have gaps under 1.5 eV and no Pb or Bi, the electronic permittivity was up to 40% off.", "The indices and the reflectance, at normal incidence, hold well below the gap and above the vibrations, and the polarisability is by Clausius and Mossotti's relation. A single permittivity is a mean over directions, and the single index and the reflectance follow from the mean electronic permittivity. The principal indices are listed lowest first, and the birefringence is their spread.", "Tensors have x along a and y in the plane of a and b, and a Born tensor is that of the atom at its site's listed position, with a row for each direction of the field. An element's sites are numbered in the structure's order.", "The listed frequencies are harmonic, at Γ and transverse, with each degenerate set given once. Stability away from Γ wasn't calculated.", "The static permittivity is for a cell that keeps its shape, so it leaves out any part from a piezoelectric strain.", "The remaining notes are on the crystal's structure and ground state.", "The ground state's two gaps alone don't show whether spin–orbit coupling has inverted the bands."], "caution": "Some of these results are doubtful; see the notes after them.", "values": {"static_permittivity": 92.5, "electronic_permittivity": 36.1, "ionic_permittivity": 56.4, "refractive_index": 6.01, "principal_refractive_indices": [5.598, 6.204, 6.204], "birefringence": 0.606, "reflectance_below_the_gap": 0.511, "electronic_polarisability_Å3_per_formula_unit": 46.4, "static_permittivity_tensor": [[116, 0, 0], [0, 116, 0], [0, 0, 46.4]], "electronic_permittivity_tensor": [[38.5, 0, 0], [0, 38.5, 0], [0, 0, 31.3]], "born_charges_e": [{"site": "Ge1", "mean": 4.9, "tensor": [[5.49, 0, 0], [0, 5.49, 0], [0, 0, 3.71]]}, {"site": "Ge2", "mean": 4.58, "tensor": [[4.99, 0.58, 1.52], [0.58, 5.66, -0.88], [1.5, -0.87, 3.1]]}, {"site": "Te", "mean": -5.16, "tensor": [[-5.6, -0.42, 0.12], [-0.42, -6.08, -0.07], [0.09, -0.05, -3.8]]}, {"site": "Se", "mean": -3.17, "tensor": [[-3.95, 0, 0], [0, -3.95, 0], [0, 0, -1.6]]}], "infrared_active_frequencies_cm-1": [57, 61, 63, 84, 85, 88, 108, 115, 121, 140, 154, 176], "permittivity_that_each_adds": [3.25, 0.06, 0.19, 11.3, 0.01, 33.0, 0.06, 2.81, 2.42, 1.48, 1.34, 0.55], "other_optical_frequencies_cm-1": [56, 84], "highest_polar_longitudinal_frequency_cm-1": 184}, "structure": {"cell": {"a": 8.236, "c": 10.785}, "sites": [["Ge", "3a", 0, 0, 0], ["Ge", "9b", 0.1575, 0.8425, 0.3335], ["Te", "9b", 0.1664, 0.8336, 0.802], ["Se", "3a", 0, 0, 0.4559]], "relaxed_in": "r²SCAN+rVV10", "starting_structure": "an ordered model of a disordered alloy, made by putting other elements into a structure from the Materials Project or the Crystallography Open Database and relaxing it with the learned potential PET-OMat"}, "ground_state": {"method": "r²SCAN+rVV10", "program": "dft", "energy_above_hull_meV_per_atom": 47, "magnetic_order": "none"}, "notes_on_the_results": {"notes": ["The least direct gap is only 0.34 eV in r²SCAN, whose gaps are usually too narrow, so the electronic permittivity and the figures that follow from it may be too large. In our tests r²SCAN's ε∞ was 7% above measurement in GaAs, but 29% in Cu₂O, whose band edge has d states.", "Of the 56.4 that the ions add to the mean permittivity, 33.0 comes from the vibration at 88 cm⁻¹ (kinetic energy 78% Ge and 12% Te) and 11.3 from that at 84 cm⁻¹ (60% Te, 28% Ge and 12% Se). The lowest vibration that adds 0.1 or more is at 57 cm⁻¹ (50% Ge and 47% Te), and adds 3.25. The polar vibrations' mean frequency, weighted by what each adds and taken over inverse squares, is 87 cm⁻¹.", "The lowest optical vibration's kinetic energy is 53% Te and 47% Ge, and the highest one's 54% Ge and 42% Se.", "Spin–orbit coupling may invert the bands, and these values, which leave it out, could then be far off.", "The remaining notes are on the crystal's structure and ground state.", "In r²SCAN+rVV10, a gap as narrow as this crystal's is often half the real one, or less."]}, "run_times": {"this_property": ["r²SCAN+rVV10 finite-difference Γ-point phonons with their ground state (8 atoms, 196 k-points): 9.5 min on 4 vCPUs (Intel Xeon Platinum 8375C).", "r²SCAN DFPT permittivity and Born charges with their ground state (8 atoms, 196 k-points, 2,000-point k-mesh for the density and further k-points of its own for the field's response): 3.4 min on 16 vCPUs (AMD EPYC).", "Together these used 92 vCPU-minutes."]}}